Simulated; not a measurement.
{"formula": "MnTi2(PO4)3", "space_group": "R-3c", "property": "phonon spectrum", "method": {"name": "harmonic phonons by finite displacements in r²SCAN+U", "program": "Our DFT code for the forces and phonopy 4.13 for the interpolation, with our own scripts for the force constants and sums", "known_error": "In our tests of r²SCAN, 11 of 136 crystals with a measured structure had an imaginary mode, and in 7 crystals whose lowest mode was at 20i to 73i cm⁻¹, VASP's lay within 9 cm⁻¹ of it."}, "notes": ["The force constants are from frozen waves at 4 distinct wavevectors, on a superlattice that is at least 17 Å across.", "The zone's boundary is listed only where a wave doubles the cell.", "The forces are those of its calculated ferrimagnetic order at 0 K.", "The dispersion's lines are in the reciprocal axes of the conventional cell, and run from Γ up to the wave that doubles the primitive cell. A point with * is interpolated, which is least sure for the lowest branches, and can make a real mode imaginary. Without the LO–TO splitting, its longitudinal modes may be too low at ζ = 0, and any interpolated point is less sure. Only the lowest and the highest modes are listed, and … stands for the rest.", "A negative frequency is an imaginary one.", "Wavevectors q are in the reciprocal axes of the conventional cell.", "The remaining notes are on the crystal's structure and ground state.", "In our tests on oxides, the gap in r²SCAN with a U missed measured ones by 0.5 eV on average, and was about as often too wide as too narrow.", "r²SCAN+U can choose the wrong magnetic order, or give one to a crystal that really has none."], "caution": "Some of these results are doubtful; see the notes after them.", "structure": {"cell": {"a": 8.623, "c": 20.936}, "sites": [["Mn", "6b", 0, 0, 0], ["Ti", "12c", 0, 0, 0.1445], ["P", "18e", 0.2934, 0, 0.25], ["O", "36f", -0.003, 0.1914, 0.1901], ["O", "36f", 0.0196, 0.1856, 0.9219]], "relaxed_in": "r²SCAN+U (U = 1.7 eV on Mn and 1.4 eV on Ti)", "starting_structure": "a calculated one from the Materials Project"}, "values": {"has_imaginary_modes": true, "most_imaginary_frequency_cm-1": -278, "most_imaginary_at": "Γ", "highest_frequency_cm-1": 1071, "optical_frequencies_at_gamma_cm-1": [-278, -86, 109, 109, 110, 110, 113, 119, 119, 126, 126, 130, 140, 158, 158, 173, 174, 180, 180, 201, 201, 214, 214, 217, 223, 227, 227, 247, 248, 249, 249, 251, 252, 252, 257, 257, 272, 272, 282, 295, 315, 338, 343, 343, 344, 345, 345, 355, 355, 355, 355, 385, 385, 393, 437, 442, 442, 446, 446, 456, 456, 466, 467, 534, 535, 535, 538, 538, 546, 555, 557, 557, 570, 570, 577, 605, 661, 661, 671, 671, 686, 764, 782, 972, 974, 974, 976, 976, 982, 982, 987, 987, 1012, 1029, 1029, 1030, 1030, 1034, 1040, 1054, 1054, 1054, 1054, 1064, 1071], "frequencies_at_zone_boundary_cm-1": {"q = (0, 1/2, 1)": [-209, -78, 73, 91, 92, 98, 108, 110, 111, 117, 118, 122, 125, 127, 137, 140, 141, 162, 171, 171, 176, 178, 181, 188, 202, 210, 212, 214, 218, 224, 232, 239, 243, 248, 251, 252, 253, 257, 258, 258, 271, 273, 311, 316, 320, 330, 334, 344, 346, 350, 355, 357, 361, 366, 384, 402, 403, 410, 414, 439, 442, 453, 456, 460, 464, 474, 530, 534, 539, 543, 552, 553, 558, 559, 562, 568, 571, 586, 643, 658, 664, 665, 667, 681, 791, 806, 967, 971, 975, 979, 980, 980, 982, 987, 1009, 1011, 1019, 1021, 1033, 1035, 1036, 1040, 1043, 1049, 1052, 1057, 1059, 1063], "q = (1/2, 0, 1/2)": [-170, -170, 75, 75, 94, 94, 109, 109, 112, 112, 120, 120, 132, 132, 140, 140, 162, 162, 166, 166, 190, 190, 191, 191, 197, 197, 210, 210, 219, 219, 237, 237, 246, 246, 252, 252, 260, 260, 261, 261, 275, 275, 308, 308, 319, 319, 338, 338, 346, 346, 361, 361, 366, 366, 385, 385, 409, 409, 440, 440, 442, 442, 456, 456, 467, 467, 529, 529, 546, 546, 549, 549, 555, 555, 566, 566, 574, 574, 641, 641, 665, 665, 680, 680, 787, 787, 969, 969, 976, 976, 979, 979, 984, 984, 1009, 1009, 1022, 1022, 1029, 1029, 1041, 1041, 1046, 1046, 1054, 1054, 1068, 1068], "q = (0, 0, 3/2)": [-128, -128, 87, 87, 87, 87, 119, 119, 119, 119, 126, 126, 129, 129, 129, 129, 159, 159, 174, 174, 190, 190, 190, 190, 193, 193, 216, 216, 236, 236, 236, 236, 244, 244, 244, 244, 260, 260, 261, 261, 261, 261, 303, 303, 328, 328, 345, 345, 345, 345, 352, 352, 352, 352, 396, 396, 410, 410, 410, 410, 447, 447, 447, 447, 469, 469, 544, 544, 544, 544, 546, 546, 566, 566, 571, 571, 571, 571, 663, 663, 663, 663, 670, 670, 811, 811, 975, 975, 975, 975, 984, 984, 984, 984, 1009, 1009, 1030, 1030, 1030, 1030, 1034, 1034, 1048, 1048, 1054, 1054, 1054, 1054]}, "dispersion_cm-1": {"(ζ, 0, 0)": {"ζ = 0": [-278, -86, 0, 0, 0, 109, 109, 110, 110, 113, 119, 119, 126, 126, 130, 140, 158, 158, 173, 174, 180, 180, 201, 201, "…", 1040, 1054, 1054, 1054, 1054, 1064, 1071], "ζ = 3/4*": [-189, -97, 76, 78, 100, 102, 104, 106, 112, 115, 124, 127, 131, 131, 141, "…", 1048, 1052, 1054, 1060, 1064], "ζ = 3/2": [-209, -78, 73, 91, 92, 98, 108, 110, 111, 117, 118, 122, 125, 127, 137, "…", 1049, 1052, 1057, 1059, 1063]}, "(ζ, ζ, 0)": {"ζ = 0": [-278, -86, 0, 0, 0, 109, 109, 110, 110, 113, 119, 119, 126, 126, 130, 140, 158, 158, 173, 174, 180, 180, 201, 201, "…", 1040, 1054, 1054, 1054, 1054, 1064, 1071], "ζ = 1/3*": [-175, -138, 64, 75, 79, 86, 103, 108, 113, 115, 120, 127, 127, 135, 135, "…", 1049, 1053, 1056, 1063, 1066], "ζ = 1/2": [-209, -78, 73, 91, 92, 98, 108, 110, 111, 117, 118, 122, 125, 127, 137, "…", 1049, 1052, 1057, 1059, 1063]}, "(0, 0, ζ)": {"ζ = 0": [-278, -86, 0, 0, 0, 109, 109, 110, 110, 113, 119, 119, 126, 126, 130, 140, 158, 158, 173, 174, 180, 180, 201, 201, "…", 1040, 1054, 1054, 1054, 1054, 1064, 1071], "ζ = 3/4*": [-228, -75, 46, 46, 92, 107, 107, 108, 108, 117, 118, 118, 121, 121, 136, 137, 155, 155, 164, 177, 177, 187, "…", 1041, 1052, 1052, 1054, 1057, 1057, 1064], "ζ = 3/2": [-128, -128, 87, 87, 87, 87, 119, 119, 119, 119, 126, 126, 129, 129, 129, 129, 159, 159, 174, 174, 190, 190, 190, 190, 193, 193, 216, 216, 236, 236, 236, 236, 244, 244, 244, 244, 260, 260, 261, 261, 261, 261, 303, 303, "…", 1009, 1009, 1030, 1030, 1030, 1030, 1034, 1034, 1048, 1048, 1054, 1054, 1054, 1054]}}, "density_of_states": {"bin_width_cm-1": 100, "percent_of_modes": [3, 17, 16, 13, 9, 11, 6, 1, 0, 8, 13], "percent_imaginary": 1.9}, "mean_frequency_cm-1": null, "zero_point_energy_meV_per_atom": null, "vibrational_entropy_J_per_K_mol_atoms": null, "isochoric_heat_capacity_J_per_K_mol_atoms": null}, "ground_state": {"method": "r²SCAN+U", "program": "our DFT code", "energy_above_hull_meV_per_atom": 1, "magnetic_order": "ferrimagnetic", "kind_of_order_is_decided_in_this_method": false}, "notes_on_the_results": {"notes": ["With so small a gap the electrons are smeared by 0.15 eV, as a metal's are, which can put some of them across it.", "The band gap in r²SCAN+U is too small for Born charges, so the LO–TO splitting is left out near Γ, and the top of each band of modes may be too low. So may the highest frequency, and any gap between the bands may be too wide or not be real.", "There are imaginary modes at 4 of the 4 wavevectors that were calculated. The lowest calculated mode is 278i cm⁻¹ at Γ. It has 88% of its kinetic energy on O and 12% on Ti. O moves furthest. So the crystal, as calculated, would distort at 0 K.", "The sums over the modes don't count as values, since they need every mode to be real. With every imaginary mode, which is 1.9% of all, taken as a real one of the same size, the sums over the zone give a mean frequency of 476 cm⁻¹, a zero-point energy of 88.5 meV per atom, and at 298 K an entropy of 16.2 and a heat capacity of 16.5 J/(K·mol of atoms). The lowest gap in the spectrum runs from 283 to 295 cm⁻¹.", "The remaining notes are on the crystal's structure and ground state.", "The magnetic order is undecided, since the lowest states are too close to rank with confidence."]}, "run_times": {"this_property": ["Our DFT code, r²SCAN+U single point, 87 runs (spin-polarised): from 27 s (36 atoms, 128 k-points) to 6.5 min (72 atoms, 64 k-points) on 16 vCPUs (AMD EPYC), summing to 6.3 h.", "phonopy, phonon spectrum and thermal properties from given force constants (36 atoms): 3 s on 4 vCPUs (AMD EPYC).", "phonopy, phonon density of states from given force constants (36 atoms): 2 s on 4 vCPUs (AMD EPYC).", "phonopy, phonon dispersion from given force constants (36 atoms): 2 s on 4 vCPUs (AMD EPYC).", "Together these used 101 vCPU-hours."]}}